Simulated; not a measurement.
{"material": "amorphous Al₀.₈Er₀.₂O₁.₅ on monolayer WSe₂", "family": "amorphous insulators on monolayer channels", "design": {"channel": "WSe2", "host": "Al", "guest": "Er", "share": 0.2, "nitrogen": 0}, "what": "one periodic stack of amorphous Al₀.₈Er₀.₂O₁.₅ and monolayer WSe₂, with two interfaces", "formula": "Al45Er11W12H8O88Se24", "method": "A stack is periodic, with one perfect trigonal prismatic sheet of 12 formula units between the two faces of a film of the insulator. The film was melted and quenched alone by the learned potential PET-MAD, with every mass set to 25 u, and four hydrogens on each face, which extra anions balance (two H₂O in an oxide). Restraints kept it within 21 Å, the anions apart, and each hydrogen on an anion near its face. That potential, with D3's dispersion, laid the sheet on the film and set the stack's height. Then r²SCAN+rVV10 relaxed its atoms for up to about eight steps at Γ, and r²SCAN at one other k-point lined up the sheet and the film's middle by the potentials at their atoms. The insulator's edges are medians over 6 cells of the glass alone, which PET-MAD quenched and r²SCAN relaxed. They are from PBE0 with 1/ε∞ of exact exchange, in one snapshot of PET-MAD's zero-point and 300 K vibrations. The sheet is cut from the 2H crystal, as r²SCAN+rVV10 relaxes that. Its edges are the free sheet's in HSE06, each moved as spin–orbit coupling moves r²SCAN's. The code is our DFT code, but for the crystal, the spin–orbit shifts and the glass's ε∞, which are VASP's.", "check_against_measurements": {"summary": "This method failed its check, against 20 barriers for holes by photoemission on MoS₂ and WS₂ of one or more layers. A change of insulator was 1.31 eV off (root mean square), where 0.5 was allowed and predicting no change gives 1.28. The values were 1.0 eV off, and the worst, one each of TiO₂ and ZnO, 2.5 eV. Three changes of channel on silica were 0.95 eV off, against 0.57. Six conduction edges by internal photoemission were from 0.4 eV too low to 1.4 eV too high. These figures are from before hydrogen was tethered to the anions in the melt. The channel's gap, which the barrier for electrons subtracts, is unchecked, as are the density, the permittivity and the bonds.", "properties": {}}, "known_limit": "Where our DFT code holds a lanthanide's 4f shell in the core, it uses pslibrary's PAW files with an added f projector. That projector was set by agreement with VASP, so a repeat in VASP isn't wholly independent.", "caveats": ["The barriers rest on the dipoles of the film's faces, which the potential and the assumed amount of hydrogen set, and the standard errors leave that out. The potential feels no long-range field, and nothing keeps a film unpolarised. So a stack's barriers are for the film's middle, between faces whose own can differ by 2 eV. An insulator that is grown on a sheet may meet it quite differently, and its screening of the sheet's gap isn't included.", "A stack has a gap if r²SCAN gives it over 0.3 eV at its one k-point. The others are averaged in, and the mean is unsound if they are the majority.", "The learned potential treated Er as Y. DFT has Er with its 4f shell in the core, so the edges leave out any 4f levels.", "By our own rule, a cell is partly crystallised if its cations' strongest Bragg peak is over half a perfect crystal's. Glassy ones have 0.15 to 0.4 of it, and some lie between.", "The hybrid's gaps of these glasses can miss those of real films by about 2 eV either way. Silica's is 9.9 eV against a measured 8.9 (Afanas'ev and Stesmans, 2000).", "The quick quench leaves defects in some films, such as molecules of water, or silicon with under four anions."], "this_stack": {"electron_barrier_ev": 1.026, "hole_barrier_ev": 4.042, "r2scan_gap_at_one_k_point_ev": 2.246}, "mean_of_all_stacks": {"electron_barrier_ev": 1.662, "hole_barrier_ev": 3.405, "percent_with_a_gap": 100.0}, "partly_crystallised": false, "strongest_bragg_peak_of_the_cations": 0.167, "closest_pair_across_without_hydrogen": {"atoms": "Se–O", "angstrom": 2.98}, "hydrogens_on_no_anion": 0, "oxygens_with_two_or_more_hydrogens": 0, "quench_ps": 14.7, "structure_from_learned_potential": {"lattice_angstrom": [[11.424, 0.0, 0.0], [-5.712, 9.894, 0.0], [0.0, 0.0, 26.642]], "sites_fractional": [["W", 0.1776, 0.6759, 0.0688], ["Se", 0.8471, 0.3435, 0.0065], ["Se", 0.8431, 0.3422, 0.1314], ["W", 0.3444, 0.0088, 0.0682], ["Se", 0.0106, 0.6754, 0.0064], ["Se", 0.0105, 0.6757, 0.1312], ["W", 0.1769, 0.175, 0.0694], ["Se", 0.844, 0.8422, 0.0067], ["Se", 0.8439, 0.8415, 0.1318], ["W", 0.3446, 0.5088, 0.0692], ["Se", 0.0105, 0.1749, 0.007], ["Se", 0.0101, 0.1742, 0.1327], ["W", 0.5106, 0.8415, 0.0687], ["Se", 0.1768, 0.5077, 0.007], ["Se", 0.1777, 0.5085, 0.1309], ["W", 0.5118, 0.3431, 0.0683], ["Se", 0.1769, 0.009, 0.0065], ["Se", 0.1783, 0.0082, 0.1309], ["W", 0.6771, 0.6761, 0.0692], ["Se", 0.3434, 0.3417, 0.0066], ["Se", 0.3456, 0.3417, 0.1312], ["W", 0.8442, 0.0084, 0.0694], ["Se", 0.5104, 0.6748, 0.0066], ["Se", 0.5105, 0.6757, 0.1316], ["W", 0.6802, 0.1762, 0.0677], ["Se", 0.3441, 0.8417, 0.0061], ["Se", 0.3445, 0.8435, 0.1309], ["W", 0.8445, 0.5088, 0.0689], ["Se", 0.5123, 0.1764, 0.0057], ["Se", 0.5139, 0.1763, 0.1289], ["W", 0.0104, 0.8423, 0.0689], ["Se", 0.6785, 0.5111, 0.0068], ["Se", 0.6773, 0.5086, 0.1313], ["W", 0.0101, 0.3408, 0.0697], ["Se", 0.6785, 0.0077, 0.0061], ["Se", 0.6766, 0.009, 0.131], ["O", 0.7544, 0.2572, 0.6697], ["O", 0.5646, 0.7353, 0.7051], ["O", 0.5835, 0.3545, 0.5441], ["Al", 0.0813, 0.8074, 0.6197], ["O", 0.9674, 0.5688, 0.3093], ["O", 0.5707, 0.1258, 0.3808], ["O", 0.4927, 0.6212, 0.5143], ["O", 0.7813, 0.3795, 0.3564], ["O", 0.251, 0.7758, 0.7107], ["O", 0.0767, 0.0846, 0.7156], ["Al", 0.6776, 0.3942, 0.4896], ["O", 0.197, 0.5577, 0.5604], ["Al", 0.7779, 0.518, 0.3129], ["Al", 0.7889, 0.4723, 0.8523], ["O", 0.0333, 0.8251, 0.4687], ["Al", 0.1672, 0.4787, 0.278], ["Al", 0.0325, 0.4743, 0.5296], ["O", 0.6682, 0.5616, 0.7221], ["Al", 0.2962, 0.5471, 0.7698], ["O", 0.3638, 0.4773, 0.7254], ["O", 0.1099, 0.872, 0.2626], ["O", 0.5204, 0.2952, 0.6384], ["O", 0.2225, 0.3665, 0.2654], ["Al", 0.402, 0.1058, 0.748], ["O", 0.2497, 0.8242, 0.611], ["O", 0.0073, 0.0495, 0.4226], ["O", 0.555, 0.264, 0.7405], ["O", 0.1268, 0.9028, 0.7826], ["O", 0.3117, 0.173, 0.575], ["O", 0.702, 0.7201, 0.5791], ["Al", 0.2605, 0.0321, 0.2681], ["Al", 0.9973, 0.961, 0.4764], ["Al", 0.4003, 0.0904, 0.3696], ["Er", 0.4888, 0.4076, 0.7724], ["O", 0.0485, 0.5904, 0.4829], ["O", 0.5914, 0.3592, 0.4316], ["Al", 0.8345, 0.9554, 0.7984], ["O", 0.7754, 0.0519, 0.3905], ["O", 0.1307, 0.5159, 0.7461], ["O", 0.4144, 0.9739, 0.7767], ["Al", 0.982, 0.8509, 0.3057], ["O", 0.3964, 0.2405, 0.3621], ["O", 0.3362, 0.9844, 0.317], ["O", 0.7131, 0.0394, 0.5373], ["Al", 0.1337, 0.8512, 0.4163], ["O", 0.7431, 0.2854, 0.4716], ["Er", 0.0874, 0.2761, 0.4322], ["Al", 0.9436, 0.4129, 0.3415], ["Al", 0.3022, 0.7424, 0.5652], ["Er", 0.896, 0.9133, 0.5759], ["Al", 0.4774, 0.2049, 0.5792], ["Al", 0.2085, 0.2281, 0.5463], ["O", 0.4595, 0.8412, 0.3929], ["O", 0.1684, 0.6142, 0.2429], ["O", 0.5432, 0.9955, 0.4643], ["Al", 0.7097, 0.7358, 0.729], ["O", 0.6435, 0.4876, 0.8314], ["O", 0.0711, 0.9554, 0.6333], ["O", 0.71, 0.993, 0.8204], ["O", 0.4117, 0.4536, 0.3397], ["O", 0.7777, 0.4809, 0.6561], ["Al", 0.2755, 0.8043, 0.7772], ["O", 0.5853, 0.7377, 0.3187], ["O", 0.3379, 0.4666, 0.8184], ["Al", 0.8649, 0.9663, 0.3817], ["O", 0.9353, 0.6178, 0.7565], ["O", 0.8139, 0.2682, 0.5795], ["O", 0.2251, 0.5887, 0.3301], ["Al", 0.8078, 0.2117, 0.5183], ["Al", 0.13, 0.5712, 0.4294], ["O", 0.9277, 0.5165, 0.5649], ["Al", 0.5378, 0.6916, 0.5737], ["Al", 0.6431, 0.3137, 0.6837], ["O", 0.5118, 0.0733, 0.5726], ["Al", 0.3691, 0.872, 0.4427], ["O", 0.6567, 0.6959, 0.8988], ["O", 0.8595, 0.7847, 0.6918], ["O", 0.9251, 0.9678, 0.3191], ["O", 0.7919, 0.9435, 0.7336], ["Er", 0.643, 0.5129, 0.603], ["Al", 0.5304, 0.9627, 0.5292], ["O", 0.4924, 0.5302, 0.4281], ["O", 0.2561, 0.5313, 0.4424], ["Al", 0.5081, 0.4153, 0.3837], ["Al", 0.3711, 0.5002, 0.475], ["Al", 0.0139, 0.5297, 0.7858], ["Al", 0.9567, 0.6621, 0.5147], ["Al", 0.1781, 0.454, 0.6154], ["Al", 0.8716, 0.4019, 0.6231], ["O", 0.8852, 0.4165, 0.822], ["O", 0.3835, 0.1079, 0.2227], ["O", 0.6657, 0.532, 0.3556], ["O", 0.7387, 0.3927, 0.9095], ["Al", 0.6822, 0.284, 0.4067], ["Al", 0.288, 0.296, 0.3211], ["Al", 0.1385, 0.6077, 0.6847], ["O", 0.0367, 0.4495, 0.6461], ["O", 0.5219, 0.9595, 0.6761], ["O", 0.2005, 0.739, 0.4092], ["Er", 0.0311, 0.1771, 0.286], ["O", 0.0148, 0.4207, 0.3995], ["O", 0.8528, 0.0118, 0.6368], ["O", 0.0612, 0.8279, 0.3585], ["Al", 0.608, 0.9981, 0.4028], ["O", 0.8302, 0.6982, 0.2972], ["Al", 0.1279, 0.0578, 0.7763], ["Er", 0.6991, 0.0761, 0.6237], ["O", 0.8314, 0.8748, 0.4971], ["Al", 0.7253, 0.6623, 0.8476], ["O", 0.3794, 0.7232, 0.7817], ["Er", 0.2345, 0.1539, 0.6558], ["O", 0.0227, 0.6749, 0.6644], ["O", 0.7199, 0.431, 0.2571], ["O", 0.3337, 0.046, 0.6863], ["O", 0.9844, 0.3136, 0.5032], ["O", 0.263, 0.332, 0.4924], ["Al", 0.4303, 0.5952, 0.6766], ["O", 0.3371, 0.8272, 0.5079], ["O", 0.3058, 0.9856, 0.4219], ["O", 0.8847, 0.6672, 0.8523], ["O", 0.1847, 0.3071, 0.6021], ["O", 0.7839, 0.5717, 0.494], ["O", 0.136, 0.2592, 0.3563], ["O", 0.0668, 0.0771, 0.5262], ["Al", 0.3513, 0.9074, 0.6672], ["Al", 0.7038, 0.6988, 0.3362], ["O", 0.4829, 0.8112, 0.5763], ["O", 0.9984, 0.0386, 0.816], ["O", 0.1336, 0.6905, 0.8152], ["Al", 0.8634, 0.6281, 0.6991], ["O", 0.7419, 0.7692, 0.797], ["O", 0.7702, 0.7909, 0.3943], ["O", 0.4734, 0.556, 0.6185], ["O", 0.9836, 0.7705, 0.5655], ["O", 0.2056, 0.1419, 0.2858], ["Er", 0.5645, 0.9031, 0.7494], ["Er", 0.1935, 0.7626, 0.3142], ["O", 0.9912, 0.3505, 0.2911], ["Er", 0.6899, 0.6878, 0.4666], ["Al", 0.9216, 0.9673, 0.6878], ["O", 0.3073, 0.1789, 0.7718], ["Al", 0.013, 0.7465, 0.8062], ["Er", 0.4164, 0.6364, 0.3639], ["O", 0.2828, 0.5962, 0.6555], ["H", 0.3928, 0.1918, 0.2112], ["H", 0.6679, 0.3342, 0.2575], ["H", 0.1607, 0.6162, 0.2069], ["H", 0.98, 0.5565, 0.2739], ["H", 0.6558, 0.3821, 0.9224], ["H", 0.6519, 0.777, 0.9014], ["H", 0.7362, 0.0782, 0.8364], ["H", 0.3439, 0.4923, 0.853]]}, "structure_after_r2scan": {"lattice_angstrom": [[11.424, 0.0, 0.0], [-5.712, 9.894, 0.0], [0.0, 0.0, 26.642]], "sites_fractional": [["W", 0.2146, 0.705, 0.0719], ["Se", 0.8821, 0.3719, 0.0085], ["Se", 0.8809, 0.3716, 0.1348], ["W", 0.3809, 0.038, 0.0719], ["Se", 0.0476, 0.7042, 0.009], ["Se", 0.0466, 0.7043, 0.1343], ["W", 0.2143, 0.2046, 0.0719], ["Se", 0.8801, 0.8709, 0.009], ["Se", 0.8812, 0.8713, 0.1349], ["W", 0.382, 0.5375, 0.072], ["Se", 0.0473, 0.2043, 0.0094], ["Se", 0.0471, 0.2038, 0.135], ["W", 0.5467, 0.8711, 0.0724], ["Se", 0.2146, 0.5377, 0.0094], ["Se", 0.2151, 0.5369, 0.1338], ["W", 0.5484, 0.372, 0.0715], ["Se", 0.2141, 0.038, 0.009], ["Se", 0.2128, 0.0368, 0.1339], ["W", 0.7142, 0.7052, 0.0722], ["Se", 0.381, 0.3712, 0.009], ["Se", 0.3819, 0.3707, 0.1347], ["W", 0.8808, 0.0373, 0.072], ["Se", 0.5474, 0.7053, 0.0097], ["Se", 0.5474, 0.7045, 0.1351], ["W", 0.7161, 0.2058, 0.0713], ["Se", 0.381, 0.8713, 0.0093], ["Se", 0.3802, 0.872, 0.1351], ["W", 0.8806, 0.5373, 0.0716], ["Se", 0.5479, 0.2043, 0.0089], ["Se", 0.5501, 0.2058, 0.1334], ["W", 0.0466, 0.8709, 0.0715], ["Se", 0.715, 0.5401, 0.0093], ["Se", 0.7144, 0.538, 0.1346], ["W", 0.0466, 0.3706, 0.0719], ["Se", 0.7139, 0.037, 0.0093], ["Se", 0.7146, 0.0387, 0.1345], ["O", 0.7393, 0.2465, 0.6655], ["O", 0.5531, 0.7265, 0.7031], ["O", 0.578, 0.351, 0.5454], ["Al", 0.0749, 0.8009, 0.6185], ["O", 0.9612, 0.5647, 0.3121], ["O", 0.5606, 0.1189, 0.381], ["O", 0.4919, 0.6138, 0.5134], ["O", 0.7735, 0.3735, 0.3578], ["O", 0.2457, 0.7684, 0.7089], ["O", 0.0667, 0.0829, 0.712], ["Al", 0.6696, 0.3884, 0.4901], ["O", 0.1827, 0.5458, 0.5601], ["Al", 0.7731, 0.5153, 0.3139], ["Al", 0.7806, 0.4676, 0.8518], ["O", 0.0222, 0.8185, 0.4678], ["Al", 0.16, 0.476, 0.2774], ["Al", 0.017, 0.4609, 0.5291], ["O", 0.6543, 0.5533, 0.7189], ["Al", 0.289, 0.5361, 0.7689], ["O", 0.3548, 0.4668, 0.7238], ["O", 0.1055, 0.8673, 0.2627], ["O", 0.5084, 0.289, 0.6385], ["O", 0.2144, 0.3626, 0.2655], ["Al", 0.3892, 0.0968, 0.7466], ["O", 0.2424, 0.8163, 0.6098], ["O", 0.9946, 0.0479, 0.4241], ["O", 0.5437, 0.255, 0.7395], ["O", 0.1019, 0.9002, 0.7804], ["O", 0.3017, 0.1652, 0.5743], ["O", 0.6954, 0.7104, 0.5827], ["Al", 0.2565, 0.0279, 0.2684], ["Al", 0.9832, 0.9529, 0.4764], ["Al", 0.3907, 0.0839, 0.3702], ["Er", 0.4809, 0.3998, 0.7697], ["O", 0.0395, 0.5818, 0.4829], ["O", 0.5825, 0.3527, 0.4319], ["Al", 0.8222, 0.9521, 0.7953], ["O", 0.7646, 0.0457, 0.389], ["O", 0.1244, 0.5108, 0.7463], ["O", 0.4037, 0.964, 0.7743], ["Al", 0.9773, 0.8486, 0.305], ["O", 0.3884, 0.2348, 0.3619], ["O", 0.3255, 0.9755, 0.3186], ["O", 0.7011, 0.0293, 0.537], ["Al", 0.125, 0.8452, 0.416], ["O", 0.7324, 0.2768, 0.4725], ["Er", 0.0843, 0.2741, 0.4315], ["Al", 0.9347, 0.4053, 0.3421], ["Al", 0.2917, 0.7306, 0.5644], ["Er", 0.8868, 0.8993, 0.5755], ["Al", 0.468, 0.1987, 0.579], ["Al", 0.1964, 0.2184, 0.5457], ["O", 0.4488, 0.8313, 0.3923], ["O", 0.1532, 0.6111, 0.2444], ["O", 0.534, 0.986, 0.4635], ["Al", 0.6997, 0.7291, 0.7267], ["O", 0.6362, 0.4801, 0.8269], ["O", 0.0624, 0.9476, 0.632], ["O", 0.6918, 0.9844, 0.8141], ["O", 0.4063, 0.4493, 0.3383], ["O", 0.7693, 0.4732, 0.6557], ["Al", 0.272, 0.7922, 0.7753], ["O", 0.5773, 0.7327, 0.32], ["O", 0.3371, 0.4594, 0.8167], ["Al", 0.858, 0.9643, 0.3808], ["O", 0.9263, 0.6097, 0.7549], ["O", 0.822, 0.2592, 0.5786], ["O", 0.2236, 0.5876, 0.3291], ["Al", 0.8002, 0.2002, 0.5169], ["Al", 0.1229, 0.5646, 0.4297], ["O", 0.9108, 0.5039, 0.5635], ["Al", 0.5325, 0.6832, 0.5731], ["Al", 0.6321, 0.305, 0.6829], ["O", 0.505, 0.0684, 0.572], ["Al", 0.3596, 0.8632, 0.4422], ["O", 0.6329, 0.6713, 0.8948], ["O", 0.8508, 0.7777, 0.6903], ["O", 0.9223, 0.9676, 0.3189], ["O", 0.7789, 0.9356, 0.7303], ["Er", 0.6312, 0.5036, 0.6054], ["Al", 0.5192, 0.9541, 0.5286], ["O", 0.4837, 0.5242, 0.427], ["O", 0.2502, 0.5258, 0.4422], ["Al", 0.5007, 0.4096, 0.383], ["Al", 0.365, 0.4936, 0.475], ["Al", 0.0074, 0.5257, 0.7858], ["Al", 0.9469, 0.6541, 0.5135], ["Al", 0.1648, 0.4424, 0.6154], ["Al", 0.8607, 0.3918, 0.6218], ["O", 0.8815, 0.415, 0.8231], ["O", 0.3925, 0.105, 0.2281], ["O", 0.6607, 0.5293, 0.3566], ["O", 0.7271, 0.391, 0.9093], ["Al", 0.6728, 0.2762, 0.4074], ["Al", 0.2815, 0.2922, 0.3197], ["Al", 0.1298, 0.6004, 0.6838], ["O", 0.0254, 0.4422, 0.6466], ["O", 0.5164, 0.954, 0.6738], ["O", 0.19, 0.7313, 0.4087], ["Er", 0.0272, 0.1752, 0.2857], ["O", 0.0107, 0.4138, 0.3992], ["O", 0.8425, 0.0018, 0.6337], ["O", 0.0542, 0.8237, 0.3582], ["Al", 0.5971, 0.9896, 0.4014], ["O", 0.8246, 0.6955, 0.2975], ["Al", 0.1142, 0.0585, 0.7739], ["Er", 0.6934, 0.0681, 0.6213], ["O", 0.8179, 0.8604, 0.4979], ["Al", 0.7146, 0.6541, 0.8444], ["O", 0.3742, 0.713, 0.7796], ["Er", 0.2235, 0.1431, 0.6541], ["O", 0.0159, 0.669, 0.6633], ["O", 0.717, 0.4284, 0.2581], ["O", 0.3234, 0.0376, 0.6845], ["O", 0.9755, 0.3043, 0.4997], ["O", 0.2529, 0.3244, 0.4919], ["Al", 0.4199, 0.5846, 0.675], ["O", 0.3281, 0.8178, 0.5074], ["O", 0.2972, 0.9786, 0.4226], ["O", 0.875, 0.6619, 0.8502], ["O", 0.173, 0.2964, 0.602], ["O", 0.7762, 0.566, 0.4911], ["O", 0.1296, 0.253, 0.356], ["O", 0.0539, 0.0658, 0.5271], ["Al", 0.3452, 0.9013, 0.6655], ["Al", 0.6975, 0.6953, 0.336], ["O", 0.4723, 0.7993, 0.5752], ["O", 0.9858, 0.0476, 0.8122], ["O", 0.1269, 0.6908, 0.8127], ["Al", 0.8569, 0.6223, 0.6973], ["O", 0.7358, 0.7648, 0.7944], ["O", 0.766, 0.7888, 0.3938], ["O", 0.4628, 0.5444, 0.6172], ["O", 0.9764, 0.7616, 0.5646], ["O", 0.1991, 0.1379, 0.2842], ["Er", 0.5541, 0.893, 0.7456], ["Er", 0.1852, 0.7573, 0.3147], ["O", 0.9851, 0.3451, 0.292], ["Er", 0.6834, 0.6784, 0.4632], ["Al", 0.912, 0.9609, 0.6854], ["O", 0.2963, 0.1733, 0.7692], ["Al", 0.0024, 0.7425, 0.8038], ["Er", 0.4086, 0.6287, 0.3637], ["O", 0.2723, 0.5859, 0.6547], ["H", 0.4066, 0.1877, 0.2132], ["H", 0.6625, 0.3317, 0.2568], ["H", 0.138, 0.6194, 0.2095], ["H", 0.9761, 0.5559, 0.2763], ["H", 0.6499, 0.3912, 0.9233], ["H", 0.6405, 0.7526, 0.908], ["H", 0.7005, 0.0506, 0.8383], ["H", 0.3481, 0.4848, 0.8515]]}, "definitions": "The barrier for holes is the channel's valence edge less the insulator's, and that for electrons is the insulator's conduction edge less the channel's. By our own rule, the glass's valence edge passes over one filled level for every 20 anions, which in oxides usually puts it 0.2 to 0.7 eV under the highest, and with nitrogen can put it further. Its conduction edge passes over up to as many empty levels that are spread over fewer than ten atoms.", "run_times": ["r²SCAN and HSE06 on the channel in our DFT code, 2 runs (3 to 12 atoms): 24 to 45 s each on 16 vCPUs (AMD EPYC, Intel Xeon).", "melt, quench and vibrations of the glass with PET-MAD, 6 runs (115 atoms): 2,138 to 3,420 s each on 4 vCPUs (AMD EPYC).", "r²SCAN relaxation of the glass in our DFT code, 6 runs (115 atoms): 118 to 234 s each on 16 vCPUs (AMD EPYC, Intel Xeon).", "levels of the glass in our DFT code, once with HSE06 and twice with dielectric-dependent PBE0, 6 runs (115 atoms): 159 to 412 s each on 16 vCPUs (AMD EPYC, Intel Xeon).", "melt and quench of the film with PET-MAD, 16 runs (152 atoms): 2,171 to 4,158 s each on 4 vCPUs (AMD EPYC).", "relaxation of the sheet on the film with PET-MAD and D3, 16 runs (188 atoms): 579 to 1,018 s each on 4 vCPUs (AMD EPYC).", "r²SCAN+rVV10 relaxation of the stack in our DFT code, 16 runs (188 atoms): 88 to 176 s each on 16 vCPUs (AMD EPYC, Intel Xeon)."]}